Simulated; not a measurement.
{"formula": "Cs3Y3PuS8", "space_group": "R-3m", "property": "electric field gradients and quadrupole couplings", "method": {"name": "r²SCAN+rVV10", "program": "dft", "known_error": "In our tests on 74 crystals, none a known magnet or with a U, 83 quadrupole couplings lay typically 10% from the measured ones, but small ones can be far off, and in four salts with nearly degenerate d orbitals Fe's Mössbauer splittings were mostly 1.6 to 3 times too large."}, "notes": ["The gradients are for atoms at rest. Vzz is the tensor's principal value of largest size. A coupling is the size of eQVzz/h, for the isotope's tabulated quadrupole moment Q (Stone, IAEA, INDC(NDS)-0833, 2021). A site's number counts its element's sites in the structure's order.", "Spin–orbit coupling is left out, which can move the gradients at and beside Pu. In our tests it moved some heavy elements' by next to nothing, and Bi's in Bi₂Se₃ by over half.", "The remaining notes are on the crystal's structure and ground state.", "A partly filled 5f shell has several states in r²SCAN, and a calculation can end in one that is up to 0.1 eV per atom above the lowest, with another gap and another ranking of the magnetic orders.", "r²SCAN puts the filled 5f levels of plutonium too high and the empty ones too low, so the real gap may be much wider than r²SCAN's.", "r²SCAN+rVV10 can choose the wrong magnetic order, or give one to a crystal that really has none."], "caution": "Some of these results are doubtful; see the notes after them.", "structure": {"cell": {"a": 8.047, "c": 24.391}, "sites": [["Cs", "9d", 0.5, 0, 0.5], ["Y", "9e", 0.5, 0, 0], ["Pu", "3a", 0, 0, 0], ["S", "6c", 0, 0, 0.273], ["S", "18h", 0.164, 0.836, 0.0595]], "relaxed_in": "r²SCAN+rVV10", "starting_structure": "a calculated one from the Alexandria database"}, "values": {"sites": {"Cs": {"Vzz_1e21_V_per_m2": -15.3, "asymmetry": 0.45, "isotope": "133Cs", "quadrupole_coupling_size_MHz": 1.27, "highest_NQR_line_MHz": 0.266}, "Y": {"Vzz_1e21_V_per_m2": 2.76, "asymmetry": 0.1}, "Pu": {"Vzz_1e21_V_per_m2": null}, "S1": {"Vzz_1e21_V_per_m2": -0.082, "asymmetry": 0.3, "Vzz_axis": "at 43° to its shortest bond (to Y)", "isotope": "33S", "quadrupole_coupling_size_MHz": 0.137, "highest_NQR_line_MHz": 0.07}, "S2": {"Vzz_1e21_V_per_m2": 1.32, "asymmetry": 0.21, "isotope": "33S", "quadrupole_coupling_size_MHz": 2.21, "highest_NQR_line_MHz": 1.11}}}, "ground_state": {"method": "r²SCAN+rVV10", "program": "dft", "energy_above_hull_meV_per_atom": 8, "magnetic_order": "ferromagnetic", "kind_of_order_is_decided_in_this_method": false}, "notes_on_the_results": {"notes": ["In 10²¹ V/m², Vzz comes out as +19.9 (asymmetry 0.94) at Pu. That isn't given as a value, since the f shell may be partly filled, and this calculation can't be relied on for which of its orbitals are filled.", "By Löwdin's projections, S1's p orbital along the axis of Vzz holds 1.61 electrons, and the two across it 1.60 each on average; S2's p orbital along the axis of Vzz holds 1.55 electrons, and the two across it 1.58 each on average. These counts move charge from anions to cations, so they compare only between sites with like neighbours, and to about 0.03 electron. In our tests an imbalance of under 0.2 electron followed the gradient poorly.", "The gradients are those of the magnetic state, whose order, uneven filling of the orbitals or slight distortion can give a site a gradient or an asymmetry that the structure's symmetry forbids. Where it makes a site's atoms differ, the largest is given. Vzz runs from −0.70 to +1.32 at S2 and from +2.62 to +2.76 at Y. An NQR line leaves out the hyperfine field of that order, which would split it.", "Where the asymmetry is near 1, Vzz's sign and axis say little.", "The remaining notes are on the crystal's structure and ground state.", "The ground state's moments on plutonium are the spins alone, without the orbital moments that spin–orbit coupling brings. The real moments on plutonium, and their order, may be quite different, or they may vanish.", "The magnetic order is undecided, since the lowest states are too close to rank with confidence.", "The gap depends on the order: in r²SCAN+rVV10 and on the same k-points, another state, with opposed spins and no net moment, has a gap that is 0.13 eV wider."]}, "run_times": {"this_property": ["r²SCAN+rVV10 single point with electric field gradients (30 atoms, 48 k-points, spin-polarised): 2.6 min on 16 vCPUs (Intel Xeon).", "r²SCAN+rVV10 single point (30 atoms, 48 k-points, spin-polarised): 5.3 min on 16 vCPUs (Intel Xeon).", "Together these used 2.1 vCPU-hours."]}}